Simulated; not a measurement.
{"material": "GaN with La on 33.3% of the cation sites, as a (0001) film at 0% biaxial strain", "wanted": "its permittivity, stiffness and piezoelectric constants", "series": ["GaN with 16 X on cation sites, in a cell of 48 formula units, as a film at 0% strain: the element X changes", "GaN with n La on cation sites, in a cell of 48 formula units, as a film at 0% strain: the number n changes", "GaN with 16 La on cation sites, in a cell of 48 formula units, as a film: the strain changes"], "method": "Plane-wave PAW DFT in our DFT code, at 0 K, in a neutral periodic cell of 48 formula units, Ga32La16N48, with a smooth cutoff centred at 570 eV (510 in HSE06). Structures were searched with the learned potential PET-MAD, and relaxed on the forces of r²SCAN+rVV10. The cations are in one fixed quasi-random arrangement. The film is a bulk cell with no surfaces, whose plane is held at this strain from the same composition's stress-free wurtzite phase (positive is tensile). Its height is free. Values in r²SCAN, PBEsol and LDA are each relaxed again in that functional, on its own lattice. Gaps are between the last filled and the first empty level on four k-points that include Γ, after a search for lower electronic states, and HSE06's are on the r²SCAN+rVV10 structures. Optical permittivities and Born charges are by perturbation theory, on k-points that our DFT code refines. The ions' harmonic response, the stiffness and the Berry phases are by finite differences on a shifted 2×2×2 k-mesh.", "definitions": "Permittivities are relative and at fixed strain, stiffnesses are at fixed field, and piezoelectric constants are the proper ones. All are those of one domain, with no part from moving walls, hopping defects or a change of phase. Axis 3 is c, from a cation to the anion that it bonds along c, and the tensors are averaged about it. d33f = e33/C33 and e31f = e31 − e33·C13/C33 are a clamped film's, kt² = e33²/(e33² + ε₀·ε33·C33), and the sound speed is the longitudinal one at open circuit. Stiffnesses are the slopes of the stress in the strained state, and C13 is that of σ3. The effective polar frequency is that at which one vibration with all the Born charges' strength would give the ions' part of the permittivity. The shifts are means along axis 3, for a field or a strain along it, and linearity is tested only there. Coordinations are Hoppe's effective ones.", "known_errors": ["Mean errors of r²SCAN+rVV10 against measurements at room temperature, with marks that were set beforehand: undoped wurtzites' stiffness, 5% on 15 values (mark 10%); undoped wurtzites' piezoelectric constants, 17% on 6 values (mark 20%); undoped wurtzites' static permittivity, 8% on 5 values (mark 15%); d33 in wurtzite alloys other than AlScN, 57% on 4 values (mark 30%), which misses; their gain in d33, 37% on 6 changes with doping (mark 50%); wurtzites' optical permittivity, 12% on 11 values (mark 10%) and 37% on 5 changes with doping (mark 50%), which misses.", "For GaN alone, the sizes were off by these amounts: static permittivity +0 to +1% (2 values); stiffness −2 to +5% (5 values); optical permittivity +1% (1 value).", "Most alloys' measured values are films' or resonators', and laboratories differ by up to about half, so that error may not all be the method's. Strained films, GaN's piezoelectric constants and hosts other than AlN, GaN and ZnO weren't checked against measurements.", "Against denser k-meshes, in three alloys, the semilocal permittivities, stiffnesses and e33 moved by 0.2% at most, and the shears' e by under 2%.", "In 8 polar cells VASP, along our DFT code's patterns of shifts, differed on average by 12.6% in the ions' part of ε33, 1.2% in e33 and 0.3% in C33.", "In 12 nitride alloys, the standard deviation between two or three quasi-random arrangements was 0 to 8% in e33, 1 to 12% in d33f and 0 to 5% in ε33."], "phases": {"wurtzite": {"static_permittivity_33": {"r²SCAN+rVV10": 19.72, "r²SCAN": 20.06, "PBEsol": 20.97, "LDA": 20.69}, "static_permittivity_11": {"r²SCAN+rVV10": 17.58, "r²SCAN": 17.29, "PBEsol": 18.52, "LDA": 18.7}, "optical_permittivity_33": {"r²SCAN+rVV10": 6.86, "r²SCAN": 6.81, "PBEsol": 7.57, "LDA": 7.49}, "optical_permittivity_11": {"r²SCAN+rVV10": 6.88, "r²SCAN": 6.83, "PBEsol": 7.6, "LDA": 7.54}, "e33_C_per_m2": {"r²SCAN+rVV10": 1.05, "r²SCAN": 0.95, "PBEsol": 1.14, "LDA": 1.15}, "e31_C_per_m2": {"r²SCAN+rVV10": -1.02, "r²SCAN": -0.95, "PBEsol": -1.12, "LDA": -1.25}, "e15_C_per_m2": {"r²SCAN+rVV10": -0.76, "r²SCAN": -0.68, "PBEsol": -0.76, "LDA": -0.85}, "d33f_pm_per_V": {"r²SCAN+rVV10": 4.96, "r²SCAN": 4.57, "PBEsol": 5.7, "LDA": 5.37}, "e31f_C_per_m2": {"r²SCAN+rVV10": -1.52, "r²SCAN": -1.4, "PBEsol": -1.69, "LDA": -1.82}, "thickness_coupling_kt2_percent": {"r²SCAN+rVV10": 2.9, "r²SCAN": 2.4, "PBEsol": 3.4, "LDA": 3.3}, "C33_GPa": {"r²SCAN+rVV10": 211, "r²SCAN": 209, "PBEsol": 200, "LDA": 215}, "C11_GPa": {"r²SCAN+rVV10": 174, "r²SCAN": 176, "PBEsol": 160, "LDA": 165}, "C12_GPa": {"r²SCAN+rVV10": 101, "r²SCAN": 100, "PBEsol": 92, "LDA": 95}, "C13_GPa": {"r²SCAN+rVV10": 102, "r²SCAN": 99, "PBEsol": 100, "LDA": 105}, "C44_GPa": {"r²SCAN+rVV10": 34, "r²SCAN": 36, "PBEsol": 32, "LDA": 33}, "sound_speed_along_c_km_per_s": {"r²SCAN+rVV10": 5.88, "r²SCAN": 5.86, "PBEsol": 5.72, "LDA": 5.85}, "gap_eV": {"r²SCAN+rVV10": 1.5, "r²SCAN": 1.51, "PBEsol": 1.12, "LDA": 1.2, "HSE06": 2.29}, "lattice_constants_A": {"r²SCAN+rVV10": [3.431, 5.52], "r²SCAN": [3.445, 5.532], "PBEsol": [3.431, 5.507], "LDA": [3.394, 5.466]}, "what_explains_them_in_r²SCAN+rVV10": {"c_over_a": 1.609, "mean_u": 0.3803, "least_and_most_buckling_of_a_column_A": [0.26, 0.89], "volume_per_cation_site_A3": 28.14, "density_g_per_cm3": 6.301, "by_element": {"Ga": {"coordination": 3.9, "bond_A": 1.981, "bader_charge_e": 1.59, "born_charge_11_33_e": [2.72, 2.81], "shift_against_N_pm_per_MV_per_cm": 0.44, "shift_against_N_pm_per_percent_of_strain": 0.57}, "La": {"coordination": 4.0, "bond_A": 2.376, "bader_charge_e": 1.83, "born_charge_11_33_e": [3.9, 4.02], "shift_against_N_pm_per_MV_per_cm": 0.9, "shift_against_N_pm_per_percent_of_strain": 2.02}, "N": {"coordination": 3.2, "bond_A": 2.018, "bader_charge_e": -1.67, "born_charge_11_33_e": [-3.12, -3.21]}}, "mean_stress_in_the_plane_GPa": 0.0, "effective_polar_frequency_11_33_per_cm": [364, 342], "ions'_part_of_the_permittivity_33": {"linear": 12.86, "between fields of ±1 MV/cm": 12.89}, "with_the_ions_clamped": {"e33_C_per_m2": -1.01, "C33_GPa": 308}, "ions'_part_of_e33_C_per_m2": {"linear": 2.06, "between strains of ±0.5%": 2.06}}, "second_code": {"method": "VASP 6.6.1, in r²SCAN+rVV10 at 600 eV on a shifted 2×2×2 k-mesh, from its own forces, stresses and Berry phases at our DFT code's structure, with the ions free only along our DFT code's patterns of shifts", "no_result": "VASP's electrons didn't converge."}}}, "changes": {"from": "GaN with La on 33.3% of the cation sites, stress-free", "the wurtzite phase's static permittivity along c": {"r²SCAN+rVV10": 0.0, "r²SCAN": 0.0, "PBEsol": 0.0, "LDA": 0.01, "methods_agree_on_the_sign": "too close to tell"}, "the wurtzite phase's e33, in C/m²": {"r²SCAN+rVV10": 0.0, "r²SCAN": 0.0, "PBEsol": 0.0, "LDA": 0.0, "methods_agree_on_the_sign": "too close to tell"}, "the wurtzite phase's d33 with its plane clamped, in pm/V": {"r²SCAN+rVV10": 0.01, "r²SCAN": 0.0, "PBEsol": 0.0, "LDA": 0.01, "methods_agree_on_the_sign": "too close to tell"}, "the wurtzite phase's thickness coupling kt², in %": {"r²SCAN+rVV10": 0.0, "r²SCAN": 0.0, "PBEsol": 0.0, "LDA": 0.0, "methods_agree_on_the_sign": "too close to tell"}, "the wurtzite phase's C33, in GPa": {"r²SCAN+rVV10": 0, "r²SCAN": 0, "PBEsol": 0, "LDA": 0, "methods_agree_on_the_sign": "too close to tell"}}, "r²SCAN+rVV10_structure_of_the_wurtzite_phase": {"cell_A": [[10.294, 0.0, 0.0], [0.0, 11.886, 0.0], [0.0, 0.0, 11.04]], "fractional_positions": {"Ga": "0.9983 0.0239 0.9882; 0.1685 0.2424 0.9952; 0.9976 0.1531 0.2366; 0.9957 0.0182 0.4996; 0.1400 0.2610 0.4990; 0.9871 0.1723 0.7438; 0.1577 0.4116 0.7517; 0.9963 0.6766 0.2767; 0.1605 0.9336 0.2688; 0.9858 0.4989 0.5212; 0.9850 0.6702 0.7511; 0.1538 0.9179 0.7547; 0.3307 0.1696 0.2631; 0.5097 0.4042 0.2570; 0.5243 0.2500 0.4763; 0.3273 0.4958 0.0143; 0.4932 0.7423 0.9929; 0.5293 0.9204 0.2593; 0.5231 0.7486 0.5058; 0.5133 0.9027 0.7384; 0.8239 0.2454 0.9746; 0.6808 0.1520 0.2624; 0.6901 0.9913 0.4969; 0.8349 0.2484 0.5060; 0.6735 0.1551 0.7236; 0.8299 0.4130 0.7379; 0.6412 0.5010 0.9885; 0.8523 0.9217 0.2621; 0.6863 0.5038 0.5092; 0.8321 0.7513 0.5144; 0.6745 0.6683 0.7379; 0.8451 0.9255 0.7377", "La": "0.1479 0.4013 0.2418; 0.9760 0.4862 0.9802; 0.1157 0.7683 0.0221; 0.1574 0.7682 0.5030; 0.3379 0.9901 0.0162; 0.5118 0.2652 0.0242; 0.3640 0.0145 0.4840; 0.3160 0.1566 0.7364; 0.5239 0.3964 0.7467; 0.3541 0.6757 0.2385; 0.3381 0.4803 0.4915; 0.3415 0.6681 0.7667; 0.6711 0.0088 0.9950; 0.8199 0.3994 0.2624; 0.7926 0.7653 0.9899; 0.6897 0.6661 0.2558", "N": "0.0048 0.9992 0.1804; 0.1667 0.2110 0.1722; 0.9884 0.1749 0.4261; 0.1261 0.4174 0.4506; 0.0014 0.0125 0.6805; 0.1282 0.2616 0.6777; 0.9970 0.1821 0.9269; 0.1823 0.4022 0.9452; 0.9764 0.5348 0.1926; 0.1560 0.7682 0.2491; 0.9715 0.6538 0.4540; 0.1519 0.9586 0.4378; 0.9945 0.5007 0.7088; 0.1403 0.7570 0.7256; 0.9635 0.6656 0.9222; 0.1467 0.9466 0.9270; 0.3492 0.0010 0.2414; 0.5109 0.2346 0.2372; 0.3213 0.2195 0.4341; 0.5517 0.4092 0.4306; 0.3318 0.9570 0.6945; 0.5155 0.2142 0.6484; 0.3298 0.1725 0.9451; 0.4775 0.4379 0.9441; 0.3497 0.4708 0.1999; 0.5334 0.7848 0.1594; 0.3597 0.6792 0.4601; 0.5485 0.8980 0.4321; 0.3166 0.4786 0.6998; 0.5307 0.7526 0.6776; 0.3209 0.6638 0.9976; 0.5120 0.8857 0.9119; 0.6873 0.9986 0.2140; 0.8316 0.2190 0.1602; 0.6854 0.1578 0.4391; 0.8357 0.4115 0.4745; 0.6769 0.9934 0.6794; 0.8291 0.2477 0.6827; 0.6704 0.1774 0.8980; 0.7796 0.4002 0.9156; 0.6436 0.4833 0.1639; 0.8691 0.7724 0.1974; 0.6798 0.6635 0.4632; 0.8514 0.9154 0.4461; 0.6923 0.5144 0.6815; 0.8340 0.7592 0.6945; 0.6262 0.6479 0.9139; 0.8592 0.9404 0.9130"}}, "run_times": ["one phase's search with PET-MAD, and its r²SCAN+rVV10 relaxations in our DFT code (96 atoms): 248 s on 4 vCPUs (AMD EPYC).", "one phase's search with PET-MAD, and its r²SCAN+rVV10 relaxations in our DFT code (96 atoms): 198 s on 8 vCPUs (AMD EPYC).", "one phase's r²SCAN+rVV10 relaxations in our DFT code as a clamped film, with starts and steps from PET-MAD (96 atoms): 208 s on 8 vCPUs (AMD EPYC).", "r²SCAN+rVV10 relaxations and responses to fields and strains, for 1 phase, in our DFT code (96 atoms): 163 s on one H200.", "the phases relaxed again in r²SCAN, in our DFT code, with steps from PET-MAD (96 atoms): 218 s on 8 vCPUs (AMD EPYC).", "r²SCAN relaxations and responses to fields and strains, for 1 phase, in our DFT code (96 atoms): 109 s on one H200.", "the phases relaxed again in PBEsol, in our DFT code, with steps from PET-MAD (96 atoms): 205 s on 8 vCPUs (AMD EPYC).", "PBEsol relaxations and responses to fields and strains, for 1 phase, in our DFT code (96 atoms): 121 s on one H200.", "the phases relaxed again in LDA, in our DFT code, with steps from PET-MAD (96 atoms): 219 s on 8 vCPUs (AMD EPYC).", "LDA relaxations and responses to fields and strains, for 1 phase, in our DFT code (96 atoms): 92 s on one H200.", "HSE06 single points in our DFT code, with a search for lower electronic states (96 atoms): 13 s on one H200."]}